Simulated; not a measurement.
{"formula": "Sb2AsS2", "space_group": "C2/m", "property": "a calculation that gave no result", "of": {"calculation": "a search for hops in a learned potential", "settings": {"ion": "S", "by": "interstitial"}}, "method": {"name": "a search for hops in a learned potential, for the crystal as relaxed in r²SCAN+rVV10", "program": "UPET 0.3.1, and the DFT code"}, "caution": "The crystal's structure or ground state is in some doubt; see the notes after the results.", "structure": {"cell": {"a": 10.886, "b": 3.95, "c": 12.748, "beta": 116.45}, "sites": [["Sb", "4i", 0.0499, 0, 0.3301], ["Sb", "4i", 0.1909, 0, 0.1011], ["As", "4i", 0.3949, 0, 0.5117], ["S", "4i", 0.2037, 0, 0.737], ["S", "4i", 0.3996, 0, 0.0748]], "relaxed_in": "r²SCAN+rVV10", "starting_structure": "a measured one from the Crystallography Open Database"}, "ground_state": {"method": "r²SCAN+rVV10", "program": "dft", "energy_above_hull_meV_per_atom": 0, "magnetic_order": "none"}, "notes_on_the_results": {"notes": ["No barrier is given for interstitial S, since the search in the learned potential failed to reach the saddle of a hop that may decide the barrier, and a second search, in PET-OMat, gave no sound path either. So DFT had no sound path to calculate. The search ran in the learned potential PET-MAD, in a supercell of 50 atoms that repeats every 10.9 Å, with the crystal's lattice held. The interstitial and its saddles were then relaxed again in a cell of 300 atoms (19.7 Å), whose energies are given. The potential has no notion of charge. The interstitial can rest in several forms. Form A is at (0.35, 0.33, 0.51), with 1 As at 2.17 Å and 1 Sb at 2.47 Å. Form B, which is 0.02 eV higher, is at (0.59, 0.12, 0.35), with 1 As at 2.22 Å and 1 Sb at 2.38 Å. Form C, which is 0.21 eV higher, is at (0.03, 0.50, 0.16), with 4 Sb at 2.91 to 3.04 Å, 1 S at 1.98 Å and 1 more S at 2.81 Å. Form D, which is 0.27 eV higher, is a pair of S atoms 1.99 Å apart that share one S1 site. Energies are counted from the interstitial's lowest form. The interstitial's lowest hops are one from form A to form A, of 2.13 Å, with its saddle at 0.48 eV (0.89 in the smaller cell); one from form D to form D, in which 3 atoms move together, by 3.95, 0.76 and 0.76 Å, at 0.87 eV; one from form B to form C, in which 2 atoms move together, by 3.28 and 2.61 Å, at 1.04 eV; one from form A to form A, of 3.67 Å, at 1.13 eV; one from form A to form A, of 3.42 Å in the ac plane, at 1.13 eV. Of 40 candidate hops, 9 were followed to a saddle. As the potential relaxes them, without DFT, the hops that it followed to a saddle cross the crystal along b at 0.87 eV, which is at best an upper limit. That figure doesn't count as a value. Halfway along, and roughly relaxed by the potential in the smaller cell, one hop whose saddle wasn't reached lies at 0.25 eV. The search broke down there, so that is no result. Its band had its highest image at 4.28 eV when given up, which is no result either. The search was then repeated with PET-OMat as the potential. As the potential relaxes them, without DFT, the hops that it followed to a saddle cross the crystal along b at 0.50 eV, which is at best an upper limit. That figure doesn't count as a value. Halfway along, and roughly relaxed by the potential in the smaller cell, 3 hops whose saddles weren't reached lie at 0.23 eV, 0.29 eV and 0.31 eV. The search broke down there, so that is no result. Their bands had their highest images at 1.50 eV, 2.97 eV and 8.58 eV when given up, which is no result either. Every barrier, place, length and energy here, but the perfect crystal's, comes from structures that the learned potential relaxed and DFT didn't. Fixed settings of the search for hops, unless a run says otherwise: BFGS relaxes the defect's forms to 0.015 eV/Å or for 150 steps, whichever comes first. Each hop is first relaxed halfway along, in up to 5 of the roomiest ways past the atoms in between. Only hops that may bear on a barrier, and a few more, get a band, by one of those ways. Another way gets one only if its middle lies below that band's top, so a lower way can be missed. A band starts with 5 to 9 images between its ends, and has springs of 1 eV/Å² and the improved tangent. FIRE moves it to 0.3 eV/Å or for 25 steps, and then, with its top image climbing and looser limits for the others, to 0.04 eV/Å or for 80 steps. A band that passes a resting place is split there. A top image that hasn't settled is then moved on its own, by BFGS. A hop is given up if its ends relax to other places, if over 0.12 eV/Å is left on its top image, or if an atom jumps over 2.2 Å between images. In a larger cell BFGS relaxes each form and saddle to 0.01 eV/Å or for 110 steps, with a saddle kept from moving along its band. Any band still running 120 minutes into the search is stopped, and so is any relaxation at 180 minutes. Within one search, any second potential only recalculates the energies, with no atom moved, and its figures aren't given here.", "The remaining notes are on the crystal's structure and ground state.", "In r²SCAN+rVV10, a gap as narrow as this crystal's is often half the real one, or less."]}, "run_times": {"this_calculation": ["The learned potential PET-MAD, relaxations and nudged elastic bands for an interstitial's hops, then single points of the smaller cell in PET-OMat (51 atoms, at least 9 paths, minima and saddles relaxed again with 301 atoms): 44 min on 16 vCPUs (Intel Xeon).", "The learned potential PET-OMat, relaxations and nudged elastic bands for an interstitial's hops, then single points of the smaller cell in PET-MAD (51 atoms, at least 11 paths, minima and saddles relaxed again with 301 atoms): 53 min on 16 vCPUs (AMD EPYC).", "Together these used 26 vCPU-hours."]}}